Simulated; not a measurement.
{"formula": "LiInNpCl6", "space_group": "P-31c", "property": "Bader charges", "method": {"name": "r²SCAN+U (U = 1 eV on Np), with Bader's analysis of the density", "program": "our DFT code", "known_error": "In our tests on over 100 crystals, our DFT code's and VASP's mean charges of an element differed by 0.01 e in the median, and by about 0.3 e at most, in perchlorates, where our DFT code's match a calculation with all the electrons."}, "notes": ["A Bader charge is not an oxidation state: in a salt it's usually smaller, and in an alloy it also counts how the atoms share the space.", "Our own script averages the atoms' charges, and gives any maximum of the density on a bond between two like atoms of a non-metal or metalloid to those atoms.", "The values leave out spin–orbit coupling.", "The remaining notes are on the crystal's structure and ground state.", "The ground state's moments on neptunium are the spins alone, without the orbital moments that spin–orbit coupling brings. The real moments on neptunium, and their order, may be quite different, or they may vanish.", "r²SCAN+U can choose the wrong magnetic order, or give one to a crystal that really has none."], "caution": "The crystal's structure or ground state is in some doubt; see the notes after the results.", "structure": {"cell": {"a": 6.731, "c": 13.913}, "sites": [["Li", "2c", "1/3", "2/3", 0.25], ["In", "2b", 0, 0, 0], ["Np", "2d", "2/3", "1/3", 0.25], ["Cl", "12i", -0.0028, 0.3632, 0.6434]], "relaxed_in": "r²SCAN+U (U = 1 eV on Np)", "starting_structure": "a calculated one from the Alexandria database"}, "values": {"mean_charges_e": {"Li": 0.92, "In": 0.87, "Np": 2.36, "Cl": -0.69}, "mean_basin_volumes_Å3": {"Li": 3.8, "In": 32.5, "Np": 18.5, "Cl": 34.4}}, "ground_state": {"method": "r²SCAN+U", "program": "our DFT code", "energy_above_hull_meV_per_atom": 122, "magnetic_order": "ferromagnetic", "kind_of_order_is_decided_in_this_method": false}, "notes_on_the_results": {"notes": ["The basins leave out 4% of the cell, where the density is under 0.001 electrons per bohr³.", "The remaining notes are on the crystal's structure and ground state.", "The magnetic order is undecided, since the lowest states are too close to rank with confidence."]}, "run_times": {"this_property": ["Our DFT code, r²SCAN+U single point with Bader charges (18 atoms, 75 k-points, spin-polarised): 36 s on 16 vCPUs (Intel Xeon)."]}}